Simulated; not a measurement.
{"formula": "C9H7NO4Zn", "space_group": "C2/c", "property": "point defect", "of": {"defect": "O vacancy", "site": ["O", "8f", 0.0584, 0.097, 0.5719]}, "method": {"name": "DD-RSH-CAM supercell at one k-point, with the atoms held where r²SCAN+rVV10 left them after a search in PBEsol, and corrected for its size", "program": "VASP 6.6.1, with our DFT code for the band gap and the permittivities, and pydefect 0.10.1 for the correction", "known_error": "Seven anion vacancies' levels were 0.2 eV from measured ones on average."}, "notes": ["The remaining notes are on the crystal's structure and ground state.", "The gap in r²SCAN+rVV10 is typically 20 to 30% too narrow, by our tests."], "caution": "Some of these results are doubtful; see the notes after them.", "values": {"host_band_gap_eV": 6.39, "stable_charges": [2, 1, 0, -1], "transition_levels": [{"charges": "+2/+1", "above_valence_band_eV": 1.5, "below_conduction_band_eV": 4.89}, {"charges": "+1/0", "above_valence_band_eV": 3.27, "below_conduction_band_eV": 3.12}, {"charges": "0/-1", "above_valence_band_eV": 5.54, "below_conduction_band_eV": 0.85}]}, "structure": {"cell": {"a": 8.498, "b": 13.953, "c": 7.169, "beta": 112.53}, "sites": [["N", "4e", 0, 0.2316, 0.25], ["H", "4e", 0, 0.5061, 0.25], ["H", "8f", 0.1311, 0.2361, 0.8008], ["H", "8f", 0.1512, 0.3185, 0.6243], ["H", "8f", 0.2265, 0.165, 0.118], ["Zn", "4e", 0, 0.0846, 0.25], ["C", "4e", 0, 0.4284, 0.25], ["C", "8f", 0.1385, 0.2787, 0.2503], ["C", "8f", 0.1448, 0.3789, 0.2606], ["C", "8f", 0.1943, 0.0663, 0.7025], ["C", "8f", 0.2208, 0.2805, 0.7653], ["O", "8f", 0.0584, 0.097, 0.5719], ["O", "8f", 0.2093, 0.01, 0.304]], "relaxed_in": "r²SCAN+rVV10", "starting_structure": "a measured one from the Crystallography Open Database"}, "ground_state": {"method": "r²SCAN+rVV10", "program": "our DFT code", "energy_above_hull_meV_per_atom": 161, "magnetic_order": "none"}, "notes_on_the_results": {"notes": ["Charges from +2 to −2 were calculated, in a supercell of 88 atoms whose images lie 8.5 Å apart. There, at one mean-value k-point, away from Γ, VASP relaxed ten defect structures with PBEsol, and then, with r²SCAN+rVV10, the best at each charge that the defect held. A relaxation stops, often at its first step in the second functional, once it is predicted to gain under 4 meV more in the first or 8 meV in the second, and that gain is counted. One that runs out of steps may have up to 50 meV left. The size correction (after Kumagai and Oba) uses a static permittivity of 4.2 to 5.0 by axis. Of two sites it is on the one that is lowest at a charge of 0, by 0.46 eV in PBEsol. Its other charges were started only there, and on another site its levels may differ.", "VASP then ran DD-RSH-CAM on five of the defect's structures and on the perfect cell, with the atoms held. Those are the states that were stable in r²SCAN or might become so, and the hybrid hasn't tested any other charge. The valence-band top is the perfect cell's highest level, moved by r²SCAN's step from its k-point to the true top, and the gap of 6.4 eV is DD-RSH-CAM's by our DFT code. DD-RSH-CAM's share of exact exchange falls from 100% at short range to 32% at long range, which is the inverse of the crystal's electronic permittivity, and is half way between at 0.4 Å.", "As the Fermi level rises through the gap, the defect's charge goes from +2 to +1, then 0, then −1. (+2/+1) lies 1.50 eV above the valence-band top and 4.89 eV below the conduction-band bottom. (+1/0) lies 3.27 eV above the valence-band top and 3.12 eV below the conduction-band bottom. (0/−1) lies 5.54 eV above the valence-band top and 0.85 eV below the conduction-band bottom.", "Counting from the valence-band top, the study from r²SCAN+rVV10's energies, in HSE06's gap of 4.7 eV, has (+2/+1) at 0.58 eV; (+1/0) at 2.01 eV; (0/−1) at 4.17 eV. That puts (+2/+1) 4.11 eV, (+1/0) 2.68 eV and (0/−1) 0.52 eV below HSE06's conduction-band bottom.", "At a charge of 0, its nearest C (at first 1.25 Å away) moves about 0.15 Å inwards. At a charge of −1, with one unpaired electron and 60% of the atoms' spin on two C and one O, its nearest C (at first 1.25 Å away) moves about 0.1 Å inwards. At a charge of +1, with one unpaired electron and 83% of the atoms' spin on one C and one O, its nearest C (at first 1.25 Å away) moves about 0.25 Å outwards. At a charge of +2, its nearest C (at first 1.25 Å away) moves about 0.6 Å outwards.", "At a charge of +2, DD-RSH-CAM leaves a force of 1.9 eV/Å, net of any in the perfect cell, on an atom, so that state might gain up to some tenths of an eV by relaxing.", "In the study in r²SCAN, the last hole at a charge of +2 is bound hardly more deeply, if at all, than one that traps itself in the perfect crystal, which gains 0.59 eV with its self-interaction avoided. So it may belong or pass to the host, and that charge may not be stable. In the study in r²SCAN, the last electron at a charge of −1 is bound hardly more deeply, if at all, than one that traps itself in the perfect crystal, which gains 0.39 eV with its self-interaction avoided. So it may belong or pass to the host, and that charge may not be stable. In our tests on nine oxides of Zn, Cd or main-group metals, DD-RSH-CAM's gap was always wider than the measured one, by 0.7 eV on average. So this gap may be too wide, and levels may lie nearer one edge or both than is given."]}, "run_times": {"this_property": ["Our DFT code, r²SCAN DFPT permittivity and Born charges with their ground state (44 atoms, 24 k-points, further k-points of its own for the field's response): 26 s on 16 vCPUs (Intel Xeon).", "Our DFT code, RPA@r²SCAN dielectric matrix at one q-point with its ground state (44 atoms, 2 k-points, 1,638 empty bands, 150 eV screening cutoff): 1.8 min on 16 vCPUs (Intel Xeon).", "Our DFT code, DD-RSH-CAM single point (44 atoms, 20 k-points): 2.0 min on 16 vCPUs (Intel Xeon).", "Our DFT code, DD-RSH-CAM's screened stand-in single point with band energies (44 atoms, 20 k-points, bands at 2 k-points): 2.2 min on 16 vCPUs (Intel Xeon).", "Our DFT code, r²SCAN single point (44 atoms, 24 k-points): 13 s on 4 vCPUs (AMD EPYC).", "Our DFT code, r²SCAN single point (44 atoms, 120 k-points): 17 s on 16 vCPUs (AMD EPYC).", "Our DFT code, r²SCAN single point with band energies, 2 runs (44 atoms, 24 k-points): 9 s (bands at 38 k-points) and 17 s (bands at 81 k-points) on 16 vCPUs (AMD EPYC).", "Our DFT code, HSE06 single point with band energies (44 atoms, 20 k-points, bands at 2 k-points): 2.2 min on 16 vCPUs (AMD EPYC).", "Our DFT code, r²SCAN single point with band energies (44 atoms, 60 k-points, bands at 4 k-points): 12 s on 16 vCPUs (AMD EPYC).", "Our DFT code, r²SCAN DFPT Γ-point phonons, permittivity and Born charges with their ground state (44 atoms, 24 k-points, further k-points of its own for the field's response): 76 s on 16 vCPUs (AMD EPYC).", "pydefect, finite-size charge corrections, 16 runs: 2 to 3 s each on 4 vCPUs (AMD EPYC), summing to 33 s.", "Its runs, timed or not, include those on the perfect crystal, and the semilocal search for the defect's structures."]}}